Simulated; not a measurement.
{"formula": "SrCa5S6", "space_group": "C2/m", "property": "point defect", "of": {"defect": "Co on Ca's site", "site": ["Ca", "4h", 0, 0.1664, 0.5]}, "method": {"name": "HSE06 supercell at one k-point, with the atoms held where r²SCAN left them after a search in PBEsol, and corrected for its size", "program": "VASP 6.6.1, with our DFT code for the band gap and the permittivities, and pydefect 0.10.1 for the correction", "known_error": "Twelve levels of V to Ni in five semiconductors, none an oxide or halide, lay 0.2 eV too near the valence band on average and up to 0.75."}, "notes": ["Charges from +3 to −3 were calculated, in a supercell of 48 atoms whose images lie 10.8 Å apart. There, at one mean-value k-point, away from Γ, VASP relaxed 41 defect structures with PBEsol, and then, with r²SCAN, the best at each charge that the defect held. A relaxation stops, often at its first step in the second functional, once it is predicted to gain under 4 meV more in the first or 8 meV in the second, and that gain is counted. One that runs out of steps may have up to 50 meV left. The size correction (after Kumagai and Oba) uses a static permittivity of 11.0. Of three sites it is on the one that is lowest at a charge of +1, by 0.02 and 0.08 eV in PBEsol. Its other charges were started only there, and on another site its levels may differ.", "VASP then ran HSE06 on four of the defect's structures and on the perfect cell, with the atoms held. Those are the states that were stable in r²SCAN or might become so, with any other spin that lay lowest in PBEsol but that neither of the two could hold, and the hybrid hasn't tested any other charge. The valence-band top is the perfect cell's highest level, moved by r²SCAN's step from its k-point to the true top, and the gap of 3.4 eV is HSE06's by our DFT code.", "Where Co has a partly filled d or f shell, its levels are less sure, since its structures and spins come from semilocal functionals, and a hybrid too can misplace such a shell.", "Only the nearest neighbours are listed, so longer bonds may be left out.", "The remaining notes are on the crystal's structure and ground state.", "The gap in r²SCAN is typically 20 to 30% too narrow, by our tests."], "caution": "Some of these results are doubtful; see the notes after them.", "values": {"host_band_gap_eV": 3.42, "stable_charges": [1, 0, -1], "transition_levels": [{"charges": "+1/0", "above_valence_band_eV": 0.09, "below_conduction_band_eV": 3.34}, {"charges": "0/-1", "above_valence_band_eV": 2.4, "below_conduction_band_eV": 1.03}]}, "structure": {"cell": {"a": 7.053, "b": 12.215, "c": 7.05, "beta": 109.49}, "sites": [["Sr", "2a", 0, 0, 0], ["Ca", "2d", 0, 0.5, 0.5], ["Ca", "4g", 0, 0.3331, 0], ["Ca", "4h", 0, 0.1664, 0.5], ["S", "4i", 0.2561, 0, 0.7447], ["S", "8j", 0.2446, 0.3294, 0.746]], "relaxed_in": "r²SCAN", "starting_structure": "a calculated one from the Alexandria database"}, "ground_state": {"method": "r²SCAN", "program": "our DFT code", "energy_above_hull_meV_per_atom": 10, "magnetic_order": "none"}, "notes_on_the_results": {"notes": ["As the Fermi level rises through the gap, the defect's charge goes from +1 to 0, then −1. (+1/0) lies 0.09 eV above the valence-band top and 3.34 eV below the conduction-band bottom. (0/−1) lies 2.40 eV above the valence-band top and 1.03 eV below the conduction-band bottom.", "Counting from the valence-band top, the study from r²SCAN's energies, in the same gap, has (+2/+1) at 0.13 eV; (+1/0) at 0.37 eV; (0/−1) at 2.14 eV.", "At a charge of +1, with two unpaired electrons and 85% of the atoms' spin on one Co, it has 5 S at 2.45 to 2.52 Å, where Ca had 6 S at 2.82 to 2.89 Å (of which 1 S is now 3.27 Å away), and lies 0.3 Å off the site. At a charge of 0, with three unpaired electrons and 94% of the atoms' spin on one Co, it has 4 S at 2.41 to 2.69 Å, where Ca had 6 S at 2.82 to 2.89 Å (of which 2 S are now 3.26 Å away), and lies 0.5 Å off the site. At a charge of −1, with two unpaired electrons and 98% of the atoms' spin on one Co, it has 3 S at 2.32 Å, where Ca had 6 S at 2.82 to 2.89 Å (of which 3 S are now 3.76 to 3.81 Å away), and lies 1.2 Å off the site.", "In r²SCAN another spin lay about as low at a charge of +1. The hybrid may not have been run with that spin, so such a charge may be more stable than it seems here.", "The level (+1/0) lies so near the valence-band top that the charge +1 may not be stable. HSE06 often makes so wide a gap too narrow, by a few tenths of an eV or, in the widest, by over 2 eV, so levels may lie further from one edge or both than is given, and one just inside the true gap may be missed."]}, "run_times": {"this_property": ["Our DFT code, r²SCAN single point (12 atoms, 36 k-points): 7 s on 4 vCPUs (AMD EPYC).", "Our DFT code, HSE06 single point with band energies (12 atoms, 36 k-points, bands at 1 k-point): 30 s on 16 vCPUs (AMD EPYC).", "Our DFT code, r²SCAN single point with band energies (12 atoms, 4×4×4 k-mesh, bands at 4 k-points): 8 s on 4 vCPUs (AMD EPYC).", "Our DFT code, r²SCAN DFPT Γ-point phonons, permittivity and Born charges with their ground state (12 atoms, 36 k-points, further k-points of its own for the field's response): 26 s on 16 vCPUs (AMD EPYC).", "pydefect, finite-size charge corrections, 50 runs: 2 to 4 s each on 4 vCPUs, summing to 2.0 min.", "Its runs, timed or not, include those on the perfect crystal, and the semilocal search for the defect's structures."]}}